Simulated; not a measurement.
{"series": "exchange with a surface group, as the reaction changes (crystal: GaAs; face: (001)-β2(2×4); cover of the other sites: none; other atom's group: H; at a surface Ga atom at the trench's edge)", "what_changes": "the reaction", "about": "These values are gathered from the members' own records, and the series may have further members that aren't given here. A pair of members is compared in the methods that have both. The methods disagree on it if two put it in opposite orders, each by more than any stated margin, and it's otherwise too close to tell if one is within that margin. Signs are counted likewise. A percentage is null where the mean size is within the margin. Agreement between methods doesn't show that they're right.", "quantities": [{"quantity": "the barrier from the lowest earlier minimum on the surface to the saddle, in eV", "methods_and_checks": ["Plane-wave PAW DFT on slabs in the DFT code, with no zero-point terms. A learned potential proposed the structures, r²SCAN+rVV10 converged them, and any other method is a single point on those. This sort of step hasn't been checked against measurements. Where 17 of our saddles' energies from the gas were set against experiments, mostly for small molecules on silicon and metals, r²SCAN+rVV10 was off by 0.38 eV on average (70% of their mean size), and too low in 16. On the same structures the error was 0.30 eV (55%) in rev-vdW-DF2, 0.28 eV (51%) in RPBE. RPBE has no dispersion term, so can put a state that dispersion binds, as it does a large adsorbed molecule, far too high. The methods' agreement is therefore also counted without it."], "members": [{"member": "AsH₂C(CH₃)₃(g) + CH₃* → AsHC(CH₃)₃* + CH₄(g)", "r²SCAN+rVV10": 1.53, "HSE06-D3(BJ)": 1.6, "rev-vdW-DF2": 1.44, "RPBE": 1.4, "ωB97M-V": 1.84}, {"member": "AsH₂C(CH₃)₃(g) + Cl* → AsHC(CH₃)₃* + HCl(g)", "note": "The path rises with no saddle."}, {"member": "AsH₃(g) + CH₃* → AsH₂* + CH₄(g)", "r²SCAN+rVV10": 1.19, "HSE06-D3(BJ)": 1.24, "rev-vdW-DF2": 1.15, "RPBE": 1.24, "ωB97M-V": 1.45}, {"member": "AsH₃(g) + Cl* → AsH₂* + HCl(g)", "note": "The path rises with no saddle."}, {"member": "H₂(g) + CH₃* → H* + CH₄(g)", "r²SCAN+rVV10": 1.44, "HSE06-D3(BJ)": 1.5, "rev-vdW-DF2": 1.46, "RPBE": 1.6, "ωB97M-V": 1.75}, {"member": "H₂(g) + Cl* → H* + HCl(g)", "r²SCAN+rVV10": 1.5, "HSE06-D3(BJ)": 1.52, "rev-vdW-DF2": 1.36, "RPBE": 1.69, "ωB97M-V": 1.64}, {"member": "PH₃(g) + CH₃* → PH₂* + CH₄(g)", "r²SCAN+rVV10": 1.34, "HSE06-D3(BJ)": 1.39, "rev-vdW-DF2": 1.28, "RPBE": 1.34, "ωB97M-V": 1.59}, {"member": "PH₃(g) + Cl* → PH₂* + HCl(g)", "note": "Its own record lists a doubt. It counts from the gas bound at another site. Its largest rise ends at a product far above its lowest.", "r²SCAN+rVV10": 2.1, "HSE06-D3(BJ)": 2.16, "rev-vdW-DF2": 1.89, "RPBE": 1.93, "ωB97M-V": 2.37}], "agreement": {"margin": 0.03, "all methods but RPBE": {"on_each_member's_sign": {"agree": 6, "disagree": 0}, "on_each_pair's_order": {"agree": 12, "disagree": 1, "too_close_to_tell": 2}}, "all methods": {"on_each_member's_sign": {"agree": 6, "disagree": 0}, "on_each_pair's_order": {"agree": 12, "disagree": 3}}, "HSE06-D3(BJ) against r²SCAN+rVV10": {"on_each_member's_sign": {"agree": 6, "disagree": 0}, "on_each_pair's_order": {"agree": 13, "disagree": 0, "too_close_to_tell": 2}, "mean_difference": 0.0517, "mean_absolute_difference_as_percent_of_the_mean_size": 3.4, "mean_absolute_difference_in_changes_between_members_as_percent_of_their_mean_size": 5.6}, "rev-vdW-DF2 against r²SCAN+rVV10": {"on_each_member's_sign": {"agree": 6, "disagree": 0}, "on_each_pair's_order": {"agree": 12, "disagree": 1, "too_close_to_tell": 2}, "mean_difference": -0.0867, "mean_absolute_difference_as_percent_of_the_mean_size": 6.2, "mean_absolute_difference_in_changes_between_members_as_percent_of_their_mean_size": 28.6}, "ωB97M-V against r²SCAN+rVV10": {"on_each_member's_sign": {"agree": 6, "disagree": 0}, "on_each_pair's_order": {"agree": 13, "disagree": 1, "too_close_to_tell": 1}, "mean_difference": 0.257, "mean_absolute_difference_as_percent_of_the_mean_size": 16.9, "mean_absolute_difference_in_changes_between_members_as_percent_of_their_mean_size": 20.1}, "RPBE against r²SCAN+rVV10": {"on_each_member's_sign": {"agree": 6, "disagree": 0}, "on_each_pair's_order": {"agree": 13, "disagree": 1, "too_close_to_tell": 1}, "mean_difference": 0.0167, "mean_absolute_difference_as_percent_of_the_mean_size": 7.7, "mean_absolute_difference_in_changes_between_members_as_percent_of_their_mean_size": 52.5}}}, {"quantity": "the largest rise on the whole way from the reactants to the products, any desorption included, in eV", "methods_and_checks": ["Plane-wave PAW DFT on slabs in the DFT code, with no zero-point terms. A learned potential proposed the structures, r²SCAN+rVV10 converged them, and any other method is a single point on those. This sort of step hasn't been checked against measurements. Where 17 of our saddles' energies from the gas were set against experiments, mostly for small molecules on silicon and metals, r²SCAN+rVV10 was off by 0.38 eV on average (70% of their mean size), and too low in 16. On the same structures the error was 0.30 eV (55%) in rev-vdW-DF2, 0.28 eV (51%) in RPBE. RPBE has no dispersion term, so can put a state that dispersion binds, as it does a large adsorbed molecule, far too high. The methods' agreement is therefore also counted without it."], "members": [{"member": "AsH₂C(CH₃)₃(g) + CH₃* → AsHC(CH₃)₃* + CH₄(g)", "r²SCAN+rVV10": 1.53, "HSE06-D3(BJ)": 1.6, "rev-vdW-DF2": 1.44, "RPBE": 1.4, "ωB97M-V": 1.84}, {"member": "AsH₂C(CH₃)₃(g) + Cl* → AsHC(CH₃)₃* + HCl(g)", "note": "No saddle was found. Its own record lists a doubt. Its largest rise ends at a product far above its lowest.", "r²SCAN+rVV10": 2.15, "HSE06-D3(BJ)": 2.22, "rev-vdW-DF2": 1.81, "RPBE": 1.38, "ωB97M-V": 2.21}, {"member": "AsH₃(g) + CH₃* → AsH₂* + CH₄(g)", "r²SCAN+rVV10": 1.19, "HSE06-D3(BJ)": 1.24, "rev-vdW-DF2": 1.15, "RPBE": 1.28, "ωB97M-V": 1.45}, {"member": "AsH₃(g) + Cl* → AsH₂* + HCl(g)", "note": "No saddle was found. Its own record lists a doubt. Its largest rise ends at a product far above its lowest.", "r²SCAN+rVV10": 1.8, "HSE06-D3(BJ)": 1.85, "rev-vdW-DF2": 1.53, "RPBE": 1.12, "ωB97M-V": 1.85}, {"member": "H₂(g) + CH₃* → H* + CH₄(g)", "r²SCAN+rVV10": 1.44, "HSE06-D3(BJ)": 1.5, "rev-vdW-DF2": 1.46, "RPBE": 1.67, "ωB97M-V": 1.75}, {"member": "H₂(g) + Cl* → H* + HCl(g)", "r²SCAN+rVV10": 1.5, "HSE06-D3(BJ)": 1.52, "rev-vdW-DF2": 1.36, "RPBE": 1.77, "ωB97M-V": 1.64}, {"member": "PH₃(g) + CH₃* → PH₂* + CH₄(g)", "r²SCAN+rVV10": 1.34, "HSE06-D3(BJ)": 1.39, "rev-vdW-DF2": 1.28, "RPBE": 1.34, "ωB97M-V": 1.59}, {"member": "PH₃(g) + Cl* → PH₂* + HCl(g)", "note": "Its own record lists a doubt. It counts from the gas bound at another site. Its largest rise ends at a product far above its lowest.", "r²SCAN+rVV10": 2.27, "HSE06-D3(BJ)": 2.32, "rev-vdW-DF2": 1.96, "RPBE": 1.93, "ωB97M-V": 2.37}], "agreement": {"margin": 0.03, "all methods but RPBE": {"on_each_member's_sign": {"agree": 8, "disagree": 0}, "on_each_pair's_order": {"agree": 24, "disagree": 1, "too_close_to_tell": 3}}, "all methods": {"on_each_member's_sign": {"agree": 8, "disagree": 0}, "on_each_pair's_order": {"agree": 17, "disagree": 10, "too_close_to_tell": 1}}, "HSE06-D3(BJ) against r²SCAN+rVV10": {"on_each_member's_sign": {"agree": 8, "disagree": 0}, "on_each_pair's_order": {"agree": 26, "disagree": 0, "too_close_to_tell": 2}, "mean_difference": 0.0525, "mean_absolute_difference_as_percent_of_the_mean_size": 3.2, "mean_absolute_difference_in_changes_between_members_as_percent_of_their_mean_size": 3.8}, "rev-vdW-DF2 against r²SCAN+rVV10": {"on_each_member's_sign": {"agree": 8, "disagree": 0}, "on_each_pair's_order": {"agree": 25, "disagree": 1, "too_close_to_tell": 2}, "mean_difference": -0.154, "mean_absolute_difference_as_percent_of_the_mean_size": 9.6, "mean_absolute_difference_in_changes_between_members_as_percent_of_their_mean_size": 35.8}, "ωB97M-V against r²SCAN+rVV10": {"on_each_member's_sign": {"agree": 8, "disagree": 0}, "on_each_pair's_order": {"agree": 25, "disagree": 1, "too_close_to_tell": 2}, "mean_difference": 0.185, "mean_absolute_difference_as_percent_of_the_mean_size": 11.2, "mean_absolute_difference_in_changes_between_members_as_percent_of_their_mean_size": 28.8}, "RPBE against r²SCAN+rVV10": {"on_each_member's_sign": {"agree": 8, "disagree": 0}, "on_each_pair's_order": {"agree": 18, "disagree": 8, "too_close_to_tell": 2}, "mean_difference": -0.166, "mean_absolute_difference_as_percent_of_the_mean_size": 19.0, "mean_absolute_difference_in_changes_between_members_as_percent_of_their_mean_size": 104.2}}}, {"quantity": "the saddle's energy from the gas, in eV", "methods_and_checks": ["Plane-wave PAW DFT on slabs in the DFT code, with no zero-point terms. A learned potential proposed the structures, r²SCAN+rVV10 converged them, and any other method is a single point on those. This sort of step hasn't been checked against measurements. Where 17 of our saddles' energies from the gas were set against experiments, mostly for small molecules on silicon and metals, r²SCAN+rVV10 was off by 0.38 eV on average (70% of their mean size), and too low in 16. On the same structures the error was 0.30 eV (55%) in rev-vdW-DF2, 0.28 eV (51%) in RPBE. RPBE has no dispersion term, so can put a state that dispersion binds, as it does a large adsorbed molecule, far too high. The methods' agreement is therefore also counted without it."], "members": [{"member": "AsH₂C(CH₃)₃(g) + CH₃* → AsHC(CH₃)₃* + CH₄(g)", "r²SCAN+rVV10": 0.46, "HSE06-D3(BJ)": 0.26, "rev-vdW-DF2": 0.59, "RPBE": 1.42, "ωB97M-V": 0.73}, {"member": "AsH₂C(CH₃)₃(g) + Cl* → AsHC(CH₃)₃* + HCl(g)", "note": "The path rises with no saddle."}, {"member": "AsH₃(g) + CH₃* → AsH₂* + CH₄(g)", "r²SCAN+rVV10": 0.54, "HSE06-D3(BJ)": 0.4, "rev-vdW-DF2": 0.69, "RPBE": 1.28, "ωB97M-V": 0.78}, {"member": "AsH₃(g) + Cl* → AsH₂* + HCl(g)", "note": "The path rises with no saddle."}, {"member": "H₂(g) + CH₃* → H* + CH₄(g)", "r²SCAN+rVV10": 1.35, "HSE06-D3(BJ)": 1.37, "rev-vdW-DF2": 1.4, "RPBE": 1.67, "ωB97M-V": 1.62}, {"member": "H₂(g) + Cl* → H* + HCl(g)", "r²SCAN+rVV10": 1.39, "HSE06-D3(BJ)": 1.38, "rev-vdW-DF2": 1.29, "RPBE": 1.77, "ωB97M-V": 1.49}, {"member": "PH₃(g) + CH₃* → PH₂* + CH₄(g)", "r²SCAN+rVV10": 0.52, "HSE06-D3(BJ)": 0.43, "rev-vdW-DF2": 0.65, "RPBE": 1.23, "ωB97M-V": 0.8}, {"member": "PH₃(g) + Cl* → PH₂* + HCl(g)", "note": "Its own record lists a doubt. Its largest rise ends at a product far above its lowest.", "r²SCAN+rVV10": 1.12, "HSE06-D3(BJ)": 1.06, "rev-vdW-DF2": 1.12, "RPBE": 1.7, "ωB97M-V": 1.42}], "agreement": {"margin": 0.03, "all methods but RPBE": {"on_each_member's_sign": {"agree": 6, "disagree": 0}, "on_each_pair's_order": {"agree": 13, "disagree": 1, "too_close_to_tell": 1}}, "all methods": {"on_each_member's_sign": {"agree": 6, "disagree": 0}, "on_each_pair's_order": {"agree": 10, "disagree": 3, "too_close_to_tell": 2}}, "HSE06-D3(BJ) against r²SCAN+rVV10": {"on_each_member's_sign": {"agree": 6, "disagree": 0}, "on_each_pair's_order": {"agree": 13, "disagree": 0, "too_close_to_tell": 2}, "mean_difference": -0.08, "mean_absolute_difference_as_percent_of_the_mean_size": 9.7, "mean_absolute_difference_in_changes_between_members_as_percent_of_their_mean_size": 19.7}, "rev-vdW-DF2 against r²SCAN+rVV10": {"on_each_member's_sign": {"agree": 6, "disagree": 0}, "on_each_pair's_order": {"agree": 13, "disagree": 1, "too_close_to_tell": 1}, "mean_difference": 0.06, "mean_absolute_difference_as_percent_of_the_mean_size": 10.4, "mean_absolute_difference_in_changes_between_members_as_percent_of_their_mean_size": 22.3}, "ωB97M-V against r²SCAN+rVV10": {"on_each_member's_sign": {"agree": 6, "disagree": 0}, "on_each_pair's_order": {"agree": 13, "disagree": 1, "too_close_to_tell": 1}, "mean_difference": 0.243, "mean_absolute_difference_as_percent_of_the_mean_size": 27.1, "mean_absolute_difference_in_changes_between_members_as_percent_of_their_mean_size": 14.5}, "RPBE against r²SCAN+rVV10": {"on_each_member's_sign": {"agree": 6, "disagree": 0}, "on_each_pair's_order": {"agree": 11, "disagree": 2, "too_close_to_tell": 2}, "mean_difference": 0.615, "mean_absolute_difference_as_percent_of_the_mean_size": 68.6, "mean_absolute_difference_in_changes_between_members_as_percent_of_their_mean_size": 57.1}}}, {"quantity": "the adsorption energy, in eV", "methods_and_checks": ["Plane-wave PAW DFT on slabs in the DFT code, with no zero-point terms. A learned potential proposed the structures, r²SCAN+rVV10 converged them, and any other method is a single point on those. This sort of step hasn't been checked against measurements. Where 17 of our saddles' energies from the gas were set against experiments, mostly for small molecules on silicon and metals, r²SCAN+rVV10 was off by 0.38 eV on average (70% of their mean size), and too low in 16. On the same structures the error was 0.30 eV (55%) in rev-vdW-DF2, 0.28 eV (51%) in RPBE. RPBE has no dispersion term, so can put a state that dispersion binds, as it does a large adsorbed molecule, far too high. The methods' agreement is therefore also counted without it."], "members": [{"member": "AsH₂C(CH₃)₃(g) + CH₃* → AsHC(CH₃)₃* + CH₄(g)", "r²SCAN+rVV10": -1.07, "HSE06-D3(BJ)": -1.34, "rev-vdW-DF2": -0.85, "RPBE": 0.02, "ωB97M-V": -1.11}, {"member": "AsH₂C(CH₃)₃(g) + Cl* → AsHC(CH₃)₃* + HCl(g)", "note": "Its own record lists a doubt. Its largest rise ends at a product far above its lowest.", "r²SCAN+rVV10": -1.22, "HSE06-D3(BJ)": -1.48, "rev-vdW-DF2": -0.97, "RPBE": -0.08, "ωB97M-V": -1.29}, {"member": "AsH₃(g) + CH₃* → AsH₂* + CH₄(g)", "r²SCAN+rVV10": -0.65, "HSE06-D3(BJ)": -0.84, "rev-vdW-DF2": -0.47, "RPBE": 0.04, "ωB97M-V": -0.67}, {"member": "AsH₃(g) + Cl* → AsH₂* + HCl(g)", "note": "Its own record lists a doubt. Its largest rise ends at a product far above its lowest.", "r²SCAN+rVV10": -0.8, "HSE06-D3(BJ)": -0.98, "rev-vdW-DF2": -0.6, "RPBE": -0.08, "ωB97M-V": -0.83}, {"member": "H₂(g) + CH₃* → H* + CH₄(g)", "r²SCAN+rVV10": -0.09, "HSE06-D3(BJ)": -0.12, "rev-vdW-DF2": -0.06, "RPBE": 0.07, "ωB97M-V": -0.13}, {"member": "H₂(g) + Cl* → H* + HCl(g)", "r²SCAN+rVV10": -0.11, "HSE06-D3(BJ)": -0.14, "rev-vdW-DF2": -0.08, "RPBE": 0.08, "ωB97M-V": -0.15}, {"member": "PH₃(g) + CH₃* → PH₂* + CH₄(g)", "r²SCAN+rVV10": -0.82, "HSE06-D3(BJ)": -0.96, "rev-vdW-DF2": -0.63, "RPBE": -0.11, "ωB97M-V": -0.79}, {"member": "PH₃(g) + Cl* → PH₂* + HCl(g)", "note": "Its own record lists a doubt. Its largest rise ends at a product far above its lowest.", "r²SCAN+rVV10": -0.97, "HSE06-D3(BJ)": -1.1, "rev-vdW-DF2": -0.77, "RPBE": -0.23, "ωB97M-V": -0.95}], "agreement": {"margin": 0.03, "all methods but RPBE": {"on_each_member's_sign": {"agree": 8, "disagree": 0}, "on_each_pair's_order": {"agree": 26, "disagree": 0, "too_close_to_tell": 2}}, "all methods": {"on_each_member's_sign": {"agree": 4, "disagree": 3, "too_close_to_tell": 1}, "on_each_pair's_order": {"agree": 18, "disagree": 4, "too_close_to_tell": 6}}, "HSE06-D3(BJ) against r²SCAN+rVV10": {"on_each_member's_sign": {"agree": 8, "disagree": 0}, "on_each_pair's_order": {"agree": 26, "disagree": 0, "too_close_to_tell": 2}, "mean_difference": -0.154, "mean_absolute_difference_as_percent_of_the_mean_size": 21.5, "mean_absolute_difference_in_changes_between_members_as_percent_of_their_mean_size": 22.3}, "rev-vdW-DF2 against r²SCAN+rVV10": {"on_each_member's_sign": {"agree": 8, "disagree": 0}, "on_each_pair's_order": {"agree": 26, "disagree": 0, "too_close_to_tell": 2}, "mean_difference": 0.163, "mean_absolute_difference_as_percent_of_the_mean_size": 22.7, "mean_absolute_difference_in_changes_between_members_as_percent_of_their_mean_size": 18.7}, "ωB97M-V against r²SCAN+rVV10": {"on_each_member's_sign": {"agree": 8, "disagree": 0}, "on_each_pair's_order": {"agree": 26, "disagree": 0, "too_close_to_tell": 2}, "mean_difference": -0.0238, "mean_absolute_difference_as_percent_of_the_mean_size": 5.1, "mean_absolute_difference_in_changes_between_members_as_percent_of_their_mean_size": 7.8}, "RPBE against r²SCAN+rVV10": {"on_each_member's_sign": {"agree": 4, "disagree": 3, "too_close_to_tell": 1}, "on_each_pair's_order": {"agree": 18, "disagree": 4, "too_close_to_tell": 6}, "mean_difference": 0.68, "mean_absolute_difference_as_percent_of_the_mean_size": 94.9, "mean_absolute_difference_in_changes_between_members_as_percent_of_their_mean_size": 84.1}}}, {"quantity": "the reaction energy, in eV", "methods_and_checks": ["Plane-wave PAW DFT on slabs in the DFT code, with no zero-point terms. A learned potential proposed the structures, r²SCAN+rVV10 converged them, and any other method is a single point on those. This sort of step hasn't been checked against measurements. Where 17 of our saddles' energies from the gas were set against experiments, mostly for small molecules on silicon and metals, r²SCAN+rVV10 was off by 0.38 eV on average (70% of their mean size), and too low in 16. On the same structures the error was 0.30 eV (55%) in rev-vdW-DF2, 0.28 eV (51%) in RPBE. RPBE has no dispersion term, so can put a state that dispersion binds, as it does a large adsorbed molecule, far too high. The methods' agreement is therefore also counted without it."], "members": [{"member": "AsH₂C(CH₃)₃(g) + CH₃* → AsHC(CH₃)₃* + CH₄(g)", "r²SCAN+rVV10": -1.09, "HSE06-D3(BJ)": -1.28, "rev-vdW-DF2": -1.07, "RPBE": -0.59, "ωB97M-V": -1.09}, {"member": "AsH₂C(CH₃)₃(g) + Cl* → AsHC(CH₃)₃* + HCl(g)", "note": "Its own record lists a doubt. Its largest rise ends at a product far above its lowest.", "r²SCAN+rVV10": 0.3, "HSE06-D3(BJ)": 0.08, "rev-vdW-DF2": 0.27, "RPBE": 0.78, "ωB97M-V": 0.25}, {"member": "AsH₃(g) + CH₃* → AsH₂* + CH₄(g)", "r²SCAN+rVV10": -0.94, "HSE06-D3(BJ)": -1.07, "rev-vdW-DF2": -0.94, "RPBE": -0.84, "ωB97M-V": -0.9}, {"member": "AsH₃(g) + Cl* → AsH₂* + HCl(g)", "note": "Its own record lists a doubt. Its largest rise ends at a product far above its lowest.", "r²SCAN+rVV10": 0.46, "HSE06-D3(BJ)": 0.31, "rev-vdW-DF2": 0.41, "RPBE": 0.51, "ωB97M-V": 0.45}, {"member": "H₂(g) + CH₃* → H* + CH₄(g)", "r²SCAN+rVV10": -0.27, "HSE06-D3(BJ)": -0.27, "rev-vdW-DF2": -0.24, "RPBE": -0.44, "ωB97M-V": -0.28}, {"member": "H₂(g) + Cl* → H* + HCl(g)", "r²SCAN+rVV10": 1.13, "HSE06-D3(BJ)": 1.12, "rev-vdW-DF2": 1.11, "RPBE": 0.91, "ωB97M-V": 1.07}, {"member": "PH₃(g) + CH₃* → PH₂* + CH₄(g)", "r²SCAN+rVV10": -0.74, "HSE06-D3(BJ)": -0.83, "rev-vdW-DF2": -0.73, "RPBE": -0.67, "ωB97M-V": -0.68}, {"member": "PH₃(g) + Cl* → PH₂* + HCl(g)", "note": "Its own record lists a doubt. Its largest rise ends at a product far above its lowest.", "r²SCAN+rVV10": 0.66, "HSE06-D3(BJ)": 0.56, "rev-vdW-DF2": 0.62, "RPBE": 0.7, "ωB97M-V": 0.66}], "agreement": {"margin": 0.03, "all methods but RPBE": {"on_each_member's_sign": {"agree": 8, "disagree": 0}, "on_each_pair's_order": {"agree": 28, "disagree": 0}}, "all methods": {"on_each_member's_sign": {"agree": 8, "disagree": 0}, "on_each_pair's_order": {"agree": 24, "disagree": 4}}, "HSE06-D3(BJ) against r²SCAN+rVV10": {"on_each_member's_sign": {"agree": 8, "disagree": 0}, "on_each_pair's_order": {"agree": 28, "disagree": 0}, "mean_difference": -0.111, "mean_absolute_difference_as_percent_of_the_mean_size": 15.9, "mean_absolute_difference_in_changes_between_members_as_percent_of_their_mean_size": 9.6}, "rev-vdW-DF2 against r²SCAN+rVV10": {"on_each_member's_sign": {"agree": 8, "disagree": 0}, "on_each_pair's_order": {"agree": 28, "disagree": 0}, "mean_difference": -0.01, "mean_absolute_difference_as_percent_of_the_mean_size": 3.6, "mean_absolute_difference_in_changes_between_members_as_percent_of_their_mean_size": 3.6}, "ωB97M-V against r²SCAN+rVV10": {"on_each_member's_sign": {"agree": 8, "disagree": 0}, "on_each_pair's_order": {"agree": 28, "disagree": 0}, "mean_difference": -0.00375, "mean_absolute_difference_as_percent_of_the_mean_size": 4.1, "mean_absolute_difference_in_changes_between_members_as_percent_of_their_mean_size": 4.8}, "RPBE against r²SCAN+rVV10": {"on_each_member's_sign": {"agree": 8, "disagree": 0}, "on_each_pair's_order": {"agree": 24, "disagree": 4}, "mean_difference": 0.106, "mean_absolute_difference_as_percent_of_the_mean_size": 29.2, "mean_absolute_difference_in_changes_between_members_as_percent_of_their_mean_size": 30.6}}}]}